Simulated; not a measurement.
{"formula": "ZrPd2Si2", "space_group": "I4/mmm", "property": "band gap", "method": {"name": "HSE06, without phonons or spin–orbit coupling", "program": "dft", "known_error": "In our tests HSE06 closed several narrow gaps, of up to 0.3 eV, and an optical one of 0.75 eV. A zero can also be false where the real crystal has a lower symmetry."}, "structure": {"cell": {"a": 3.934, "c": 10.208}, "sites": [["Zr", "2a", 0, 0, 0], ["Pd", "4d", 0, 0.5, 0.25], ["Si", "4e", 0, 0, 0.3884]], "relaxed_in": "r²SCAN", "starting_structure": "a calculated one, made by putting other elements into a structure from the Materials Project or the Crystallography Open Database and relaxing it with the learned potential PET-OMat"}, "values": {"band_gap_eV": 0.0}, "ground_state": {"method": "r²SCAN", "program": "dft", "energy_above_hull_meV_per_atom": 15, "band_gap_eV": 0.0, "magnetic_order": "none"}, "run_times": {"this_property": ["HSE06 single point with band energies (5 atoms, 243 k-points, bands at 12 k-points): 24 s on 16 vCPUs (Intel Xeon)."]}}